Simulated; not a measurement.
{"material": "amorphous B₇₈C₁₃H₉ at 2.095 g/cm³", "nominal_atomic_percent": {"B": 78.0, "C": 13.0, "H": 9.0}, "how_its_cells_were_made": "Learned potentials (NEPs) cooled 6 melts of about 107 atoms (starting temperature 2300 to 3000 K) at 5.6 to 21 K/ps, at the stated density. Of several coolings of each, the amorphous one of lowest energy was annealed by the learned potential PET-MAD. The amorphous ones were 6 from NEP89. VASP, in r²SCAN+rVV10 without spin, then relaxed each glass's atoms at 0 K. Springs hindered gas molecules from forming while it was hot. The density is an input. So fast a quench leaves far more dangling bonds than a real film has, and the composition may really crystallise or unmix.", "cell": "Number 2 of 6. One cell's values scatter about the glass's.", "atoms_in_the_cell": {"B": 83, "C": 14, "H": 9}, "structure": {"method": "A learned potential's quench, last relaxed in r²SCAN+rVV10 by our DFT code.", "cubic_cell_side_angstrom": 9.479, "positions_angstrom": {"B": [[7.94, 3.11, 9.2], [5.34, 3.06, 1.28], [5.74, 8.53, 1.8], [7.78, 8.68, 5.04], [7.08, 4.85, 5.37], [0.81, 1.42, 8.8], [0.18, 1.23, 6.55], [5.59, 5.29, 4.71], [4.53, 4.87, 7.76], [2.6, 5.76, 3.08], [3.77, 4.54, 2.57], [3.54, 7.17, 3.75], [7.55, 7.59, 3.63], [3.14, 6.61, 8.33], [3.3, 1.1, 6.12], [4.86, 7.92, 6.18], [0.88, 0.17, 5.41], [0.59, 4.12, 6.89], [5.42, 5.16, 2.97], [9.2, 2.74, 2.11], [0.35, 5.55, 5.85], [2.43, 1.0, 9.24], [7.82, 0.44, 1.06], [4.14, 6.24, 2.37], [6.57, 8.26, 6.75], [4.24, 9.29, 5.17], [2.84, 4.32, 4.15], [9.28, 0.04, 7.96], [8.14, 3.54, 4.73], [5.55, 7.13, 7.54], [4.9, 1.51, 5.25], [0.35, 3.93, 5.12], [4.81, 0.15, 8.75], [6.21, 8.52, 8.41], [8.43, 3.77, 7.69], [6.12, 2.54, 9.33], [2.76, 6.02, 4.83], [7.4, 1.52, 9.32], [3.95, 4.85, 5.44], [6.52, 4.03, 2.21], [7.3, 1.11, 2.71], [9.05, 1.73, 0.45], [7.05, 6.74, 0.77], [8.29, 5.67, 0.67], [4.34, 2.49, 6.73], [9.07, 1.02, 2.02], [1.5, 9.41, 8.3], [8.62, 5.29, 4.61], [4.59, 3.95, 4.06], [4.43, 6.57, 5.17], [9.18, 8.8, 6.3], [8.1, 3.99, 1.49], [7.68, 2.95, 3.16], [9.01, 5.45, 7.41], [7.77, 9.43, 8.76], [7.28, 3.3, 6.33], [6.09, 2.37, 2.82], [1.79, 1.6, 5.29], [6.13, 1.34, 1.22], [2.22, 3.69, 7.35], [6.54, 5.5, 9.27], [0.88, 2.99, 3.25], [2.39, 9.37, 4.95], [6.0, 0.08, 5.56], [6.9, 9.33, 3.83], [6.1, 2.01, 6.51], [4.14, 8.0, 7.99], [6.63, 4.01, 0.49], [1.28, 8.05, 5.92], [8.98, 2.82, 6.27], [3.12, 3.95, 0.09], [5.3, 1.9, 8.05], [3.64, 1.48, 8.0], [7.23, 4.99, 7.1], [5.25, 6.75, 3.64], [7.62, 5.62, 2.22], [3.2, 9.38, 7.8], [2.29, 2.56, 8.63], [7.03, 8.4, 0.47], [6.42, 0.55, 7.62], [1.86, 6.87, 7.22], [8.17, 6.11, 6.08], [0.65, 8.02, 7.61]], "C": [[1.7, 3.1, 4.43], [8.41, 6.29, 3.38], [6.17, 8.01, 3.14], [3.77, 3.44, 1.41], [5.11, 2.49, 4.06], [5.28, 0.01, 0.8], [0.17, 6.6, 8.3], [3.74, 3.97, 6.76], [1.59, 6.54, 5.73], [5.91, 5.6, 7.84], [3.36, 8.76, 3.92], [7.86, 7.68, 6.11], [0.04, 6.5, 0.17], [3.41, 5.25, 8.85]], "H": [[3.26, 2.53, 1.75], [0.55, 7.18, 0.86], [4.17, 6.76, 1.29], [2.77, 0.74, 0.87], [0.41, 0.32, 2.54], [3.43, 9.39, 3.03], [5.88, 6.28, 0.71], [9.38, 6.61, 2.99], [1.58, 5.9, 2.46]]}}, "density": {"method": "It's an input.", "g_per_cm3": 2.09}, "pressure": {"method": "The static pressure at that density, in r²SCAN+rVV10 by our DFT code.", "known_error": "It was within 1.5 GPa of VASP's in 19 films. It depends on the quench, and isn't a prediction of a deposited film's stress.", "gpa": -2.3}, "thermal_conductivity": {"method": "Calculated by the harmonic theory of Allen and Feldman, in r²SCAN+rVV10 without spin, by our plane-wave PAW DFT code. That relaxed the cell's atoms again at its volume, to 0.003 eV/Å, and found its force constants by perturbation theory, at 500 eV and the k-point (¼, ¼, ¼). They were interpolated to 4×4×4 wavevectors, with the long-ranged forces of the Born charges. A mode's diffusivity sums its couplings to the others by the heat flux, and we gave that sum's delta function a Gaussian's standard deviation of 2.1 meV, which is four spacings of the lower half of the modes. The modes have Bose–Einstein statistics, and the structure is frozen at every temperature. Anharmonicity, the long free paths of sound waves, any electrons' heat and a film's interfaces are left out.", "known_error": "It failed its check, and can read far too low. For 17 films of silicon nitride, silicon and carbon at room temperature, it gave a median 0.7 of the measured value, and 0.4 to 1.0 for eight in ten. It told them apart no better than one constant does. Hydrogenated silicon came out at a third of the measured value, and a bulk diamond-like carbon at under a tenth. Three carbon films read 0.8 to 1.5 at room temperature, and 0.4 to 0.9 at 100 K.", "cautions": ["Some of these results are doubtful; see the notes after them."], "at_300_k_w_per_m_k": 1.28, "along_x_y_and_z_at_300_k_w_per_m_k": [1.17, 1.53, 1.13], "by_temperature_w_per_m_k": {"100 K": 0.385, "150 K": 0.666, "200 K": 0.917, "250 K": 1.12, "300 K": 1.28, "400 K": 1.49, "500 K": 1.62, "600 K": 1.7}, "notes_on_the_results": {"cautions": ["In this cell, halving or doubling the Gaussian changes the value at 100 K by 26%."]}}, "dielectric_response": {"method": "Perturbation theory in r²SCAN+rVV10 by our DFT code, on a shifted 2×2×2 mesh, with the ions' part from the harmonic modes at Γ. One soft mode can dominate that part in a cell.", "known_error": "These weren't checked against measurements, and defect levels in a quenched cell's gap can inflate them. In 16 cells the electronic constant was a median 7% above that of a method in VASP, and the static one 11%.", "electronic_dielectric_constant": 11.4, "static_dielectric_constant": 13.4, "mean_born_charges_e": {"B": 0.18, "C": -0.96, "H": -0.16}}, "run_times": ["r²SCAN+rVV10 relaxation, perturbation theory with a field and Allen–Feldman sums in our DFT code (106 atoms): 414 s on 16 vCPUs (AMD EPYC)."]}